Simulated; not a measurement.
{"formula": "DyWB4", "space_group": "Pbam", "property": "band gap", "method": {"name": "HSE06, without phonons or spin–orbit coupling", "program": "our DFT code", "known_error": "We have no test on a narrow gap among heavy atoms with 4f electrons in the core, and in our tests on 56 compounds of Tl, Pb or Bi, HSE06 without spin–orbit coupling missed the measured gap by 0.5 eV on average, and was usually too wide."}, "notes": ["HSE06's band edges were sought on its k-mesh, at points where the ground state's bands lie at or near their edges, and where its own levels pointed to a narrower gap. So a place that symmetry doesn't fix is usually taken from those bands, and is only rough.", "Real 4f levels can lie within the gap, and absorb light below it.", "Coordinates of k are in the reciprocal axes of the conventional cell.", "The remaining notes are on the crystal's structure and ground state.", "Dy is calculated as trivalent, with its 4f electrons held in the core, so their moment and levels are left out. Its PAW file is pslibrary's, regenerated with an added f projector that was set by agreement with VASP.", "The ground state's values with spin–orbit coupling are our DFT code's without it, plus the changes that VASP finds in r²SCAN, since our DFT code can't add it with our PAW files that hold 4f electrons in the core."], "caution": "Some of these results are doubtful; see the notes after them.", "structure": {"cell": {"a": 6.021, "b": 11.636, "c": 3.617}, "sites": [["Dy", "4g", 0.1273, 0.1494, 0], ["W", "4g", 0.1299, 0.416, 0], ["B", "4h", 0.0239, 0.6931, 0.5], ["B", "4h", 0.1137, 0.5473, 0.5], ["B", "4h", 0.1339, 0.9681, 0.5], ["B", "4h", 0.2136, 0.8138, 0.5]], "relaxed_in": "r²SCAN", "starting_structure": "a calculated one from the Materials Project"}, "values": {"band_gap_eV": 0.38, "gap_type": "indirect", "valence_top_at": "zone-boundary point k = (0.5, 0, 0)", "conduction_bottom_at": "near k = (0.38, 0, 0.11)", "least_direct_gap_eV": 0.53, "least_direct_gap_at": "near k = (0.33, 0, 0)", "band_gap_with_spin_orbit_eV": null}, "ground_state": {"method": "r²SCAN", "program": "our DFT code", "energy_above_hull_meV_per_atom": 0, "band_gap_eV": 0.26, "band_gap_with_spin_orbit_eV": 0.27, "magnetic_order_without_4f_moments": "none"}, "notes_on_the_results": {"notes": ["At their nearest, the two edges' k-points lie 0.23 Å⁻¹ apart.", "The gap with spin–orbit coupling isn't calculated, since our PAW files with 4f electrons in the core are only scalar-relativistic. The change that VASP finds in the ground state's gap can't stand in for it, since that gap is closed or may be inverted.", "Spin–orbit coupling, which is left out, may narrow this gap, or close or invert one so narrow."]}, "run_times": {"this_property": ["Our DFT code, HSE06 single point with band energies, 3 runs (24 atoms, 64 k-points): from 5.2 min (bands at 6 k-points) to 6.4 min (bands at 8 k-points) on 16 vCPUs (AMD EPYC), summing to 17 min."]}}